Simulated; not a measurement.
{"formula": "RuRhGa2", "space_group": "Fm-3m", "property": "Bader charges", "method": {"name": "r²SCAN, with Bader's analysis of the density", "program": "our DFT code", "known_error": "In our tests on over 100 crystals, our DFT code's and VASP's mean charges of an element differed by 0.01 e in the median, and by about 0.3 e at most, in perchlorates, where our DFT code's match a calculation with all the electrons."}, "notes": ["A Bader charge is not an oxidation state: in a salt it's usually smaller, and in an alloy it also counts how the atoms share the space.", "Our own script averages the atoms' charges, and gives any maximum of the density on a bond between two like atoms of a non-metal or metalloid to those atoms.", "Electrons between the atoms, as in an electride, count as an atom's unless the density has a maximum there."], "structure": {"cell": {"a": 5.991}, "sites": [["Ru", "4a", 0, 0, 0], ["Rh", "4b", 0.5, 0.5, 0.5], ["Ga", "8c", 0.25, 0.25, 0.25]], "relaxed_in": "r²SCAN", "starting_structure": "a calculated one from the Open Quantum Materials Database"}, "values": {"mean_charges_e": {"Ru": -0.57, "Rh": -0.7, "Ga": 0.64}, "mean_basin_volumes_Å3": {"Ru": 16.2, "Rh": 16.1, "Ga": 10.7}}, "ground_state": {"method": "r²SCAN", "program": "our DFT code", "energy_above_hull_meV_per_atom": 0, "magnetic_order": "none"}, "run_times": {"this_property": ["Our DFT code, r²SCAN single point with Bader charges (4 atoms, 16×16×16 k-mesh): 11 s on 4 vCPUs (AMD EPYC)."]}}